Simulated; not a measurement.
{"material": "amorphous Si₀.₈Ga₀.₂O₁.₉ on 4H-SiC", "family": "amorphous insulators on GaN and silicon carbide", "design": {"channel": "4H-SiC", "host": "Si", "guest": "Ga", "share": 0.2, "nitrogen": 0}, "what": "one periodic stack of amorphous Si₀.₈Ga₀.₂O₁.₉ and 4H-SiC(0001), with two interfaces", "formula": "Ga8C120H24O88Si152", "method": "Quenched from the melt with the learned potential PET-MAD, and partly relaxed in r²SCAN with the channel's inner planes held. The barriers use this stack's line-up, HSE06 edges for the channel, and dielectric-dependent PBE0 edges for the vibrating glass. The channel is two mirrored halves, whose backs are capped with hydrogen and face each other across a gap.", "check_against_measurements": {"summary": "Barriers for holes were compared with 18 photoemission values from three groups, mostly of simple oxides on GaN. A change of insulator within one group's values was 0.63 eV off, against 1.03 eV for predicting no change, but among the metal oxides alone it was hardly better than predicting no change. Barriers for electrons failed the same check (1.6 eV off, no better than no change), and oxynitrides, the interface's own dipole and the other properties are unchecked.", "properties": {"barrier for holes": {"bar": "missed, with an error in a change of 0.63 eV, where 0.5 was allowed and predicting no change gives 1.03", "least_change_taken_as_resolved": "0.65 eV"}}, "failed": {"barrier for electrons": "an error in a change of 1.63 eV, against a bar of 0.50 and 1.60 for predicting no change"}}, "known_limit": "Against 12 measured cases on GaN and SiC, ten of this method's conduction edges were within about 0.8 eV, as often high as low. MgO's was about 3 eV too low, and that of an oxide of Al and Ti 1.5 eV too high. So a change in the barrier for electrons between insulators was no better than predicting none.", "caveats": ["By our own rule, a cell is partly crystallised if its cations' strongest Bragg peak is over half a perfect crystal's. Glassy ones have 0.15 to 0.4 of it, and some lie between.", "The hybrid's gaps of these glasses can miss those of real films by about 2 eV either way. Silica's is 9.9 eV against a measured 8.9 (Afanas'ev and Stesmans, 2000), and MgO's barriers on GaN are 2.3 eV for holes and 0.1 for electrons, against a measured 1.2 and 2.8 (Supardan and colleagues, 2019)."], "against_photoemission": "This very pair wasn't compared. In the check's SiO₂ on 4H-SiC, the insulator's conduction edge over the channel's valence edge is 0.13 eV above one group's measured value, and the barrier for holes is 0.88 eV above one group's measured value. This design may miss by another amount.", "quench_ps": 13.8, "partly_crystallised": false, "strongest_bragg_peak_of_the_cations": 0.197, "barriers_ev": {"electrons": 2.462, "holes": 2.621}, "r2scan_gap_at_one_k_point_ev": 0.65, "largest_force_left_ev_angstrom": 0.031, "structure_from_learned_potential": {"lattice_angstrom": [[9.228, 5.328, 0.0], [-9.228, 5.328, 0.0], [0.0, 0.0, 46.723]], "sites_fractional": [["Si", 0.0057, 0.5067, 0.5858], ["Si", 0.1719, 0.8321, 0.5881], ["Si", 0.9998, 0.0033, 0.5876], ["Si", 0.1704, 0.3369, 0.5793], ["Si", 0.3315, 0.6699, 0.5855], ["Si", 0.3395, 0.1772, 0.5877], ["Si", 0.5091, 0.502, 0.5851], ["Si", 0.6614, 0.8324, 0.5851], ["Si", 0.5027, 0.0089, 0.5881], ["Si", 0.6768, 0.3395, 0.5867], ["Si", 0.8376, 0.6716, 0.5866], ["Si", 0.8322, 0.1603, 0.5878], ["C", 0.1675, 0.6683, 0.5714], ["C", 0.334, 0.0055, 0.575], ["C", 0.1687, 0.1687, 0.5734], ["C", 0.3386, 0.5036, 0.5732], ["C", 0.497, 0.8379, 0.573], ["C", 0.5062, 0.3347, 0.5725], ["C", 0.6701, 0.6698, 0.5725], ["C", 0.8334, 0.9986, 0.5728], ["C", 0.6719, 0.1694, 0.5738], ["C", 0.8399, 0.5055, 0.5725], ["C", 0.0062, 0.8393, 0.5747], ["C", 0.0002, 0.334, 0.5746], ["Si", 0.1664, 0.6676, 0.532], ["Si", 0.3335, 0.001, 0.5335], ["Si", 0.167, 0.1661, 0.5321], ["Si", 0.3346, 0.501, 0.5318], ["Si", 0.4992, 0.835, 0.5327], ["Si", 0.5015, 0.333, 0.5325], ["Si", 0.6677, 0.6671, 0.5324], ["Si", 0.8329, 0.9992, 0.5326], ["Si", 0.6672, 0.1665, 0.5331], ["Si", 0.8345, 0.5013, 0.5325], ["Si", 0.0012, 0.8343, 0.5334], ["Si", 0.9989, 0.3331, 0.5323], ["C", 0.1667, 0.5, 0.5193], ["C", 0.3333, 0.8333, 0.5193], ["C", 0.1667, 1.0, 0.5193], ["C", 0.3333, 0.3333, 0.5193], ["C", 0.5, 0.6667, 0.5193], ["C", 0.5, 0.1667, 0.5193], ["C", 0.6667, 0.5, 0.5193], ["C", 0.8333, 0.8333, 0.5193], ["C", 0.6667, 1.0, 0.5193], ["C", 0.8333, 0.3333, 0.5193], ["C", 0.0, 0.6667, 0.5193], ["C", 0.0, 0.1667, 0.5193], ["Si", 0.1667, 0.5, 0.4787], ["Si", 0.3333, 0.8333, 0.4787], ["Si", 0.1667, 1.0, 0.4787], ["Si", 0.3333, 0.3333, 0.4787], ["Si", 0.5, 0.6667, 0.4787], ["Si", 0.5, 0.1667, 0.4787], ["Si", 0.6667, 0.5, 0.4787], ["Si", 0.8333, 0.8333, 0.4787], ["Si", 0.6667, 1.0, 0.4787], ["Si", 0.8333, 0.3333, 0.4787], ["Si", 0.0, 0.6667, 0.4787], ["Si", 0.0, 0.1667, 0.4787], ["C", 0.1667, 0.6667, 0.4653], ["C", 0.3333, 0.0, 0.4653], ["C", 0.1667, 0.1667, 0.4653], ["C", 0.3333, 0.5, 0.4653], ["C", 0.5, 0.8333, 0.4653], ["C", 0.5, 0.3333, 0.4653], ["C", 0.6667, 0.6667, 0.4653], ["C", 0.8333, 0.0, 0.4653], ["C", 0.6667, 0.1667, 0.4653], ["C", 0.8333, 0.5, 0.4653], ["C", 0.0, 0.8333, 0.4653], ["C", 0.0, 0.3333, 0.4653], ["Si", 0.1667, 0.6667, 0.4248], ["Si", 0.3333, 0.0, 0.4248], ["Si", 0.1667, 0.1667, 0.4248], ["Si", 0.3333, 0.5, 0.4248], ["Si", 0.5, 0.8333, 0.4248], ["Si", 0.5, 0.3333, 0.4248], ["Si", 0.6667, 0.6667, 0.4248], ["Si", 0.8333, 0.0, 0.4248], ["Si", 0.6667, 0.1667, 0.4248], ["Si", 0.8333, 0.5, 0.4248], ["Si", 0.0, 0.8333, 0.4248], ["Si", 0.0, 0.3333, 0.4248], ["C", 1.0, 0.5, 0.4115], ["C", 0.1667, 0.8333, 0.4115], ["C", 0.0, 0.0, 0.4115], ["C", 0.1667, 0.3333, 0.4115], ["C", 0.3333, 0.6667, 0.4115], ["C", 0.3333, 0.1667, 0.4115], ["C", 0.5, 0.5, 0.4115], ["C", 0.6667, 0.8333, 0.4115], ["C", 0.5, 1.0, 0.4115], ["C", 0.6667, 0.3333, 0.4115], ["C", 0.8333, 0.6667, 0.4115], ["C", 0.8333, 0.1667, 0.4115], ["Si", 1.0, 0.5, 0.371], ["Si", 0.1667, 0.8333, 0.371], ["Si", 0.0, 0.0, 0.371], ["Si", 0.1667, 0.3333, 0.371], ["Si", 0.3333, 0.6667, 0.371], ["Si", 0.3333, 0.1667, 0.371], ["Si", 0.5, 0.5, 0.371], ["Si", 0.6667, 0.8333, 0.371], ["Si", 0.5, 1.0, 0.371], ["Si", 0.6667, 0.3333, 0.371], ["Si", 0.8333, 0.6667, 0.371], ["Si", 0.8333, 0.1667, 0.371], ["C", 0.1667, 0.6667, 0.3575], ["C", 0.3333, 0.0, 0.3575], ["C", 0.1667, 0.1667, 0.3575], ["C", 0.3333, 0.5, 0.3575], ["C", 0.5, 0.8333, 0.3575], ["C", 0.5, 0.3333, 0.3575], ["C", 0.6667, 0.6667, 0.3575], ["C", 0.8333, 0.0, 0.3575], ["C", 0.6667, 0.1667, 0.3575], ["C", 0.8333, 0.5, 0.3575], ["C", 0.0, 0.8333, 0.3575], ["C", 0.0, 0.3333, 0.3575], ["H", 0.1667, 0.6667, 0.3346], ["H", 0.3333, 0.0, 0.3346], ["H", 0.1667, 0.1667, 0.3346], ["H", 0.3333, 0.5, 0.3346], ["H", 0.5, 0.8333, 0.3346], ["H", 0.5, 0.3333, 0.3346], ["H", 0.6667, 0.6667, 0.3346], ["H", 0.8333, 0.0, 0.3346], ["H", 0.6667, 0.1667, 0.3346], ["H", 0.8333, 0.5, 0.3346], ["H", 0.0, 0.8333, 0.3346], ["H", 0.0, 0.3333, 0.3346], ["Si", 0.9975, 0.5034, 0.9997], ["Si", 0.1591, 0.8297, 0.9996], ["Si", 0.9953, 0.9985, 0.0013], ["Si", 0.1604, 0.332, 0.9998], ["Si", 0.3342, 0.6712, 0.9987], ["Si", 0.3277, 0.1616, 0.0005], ["Si", 0.4884, 0.4896, 0.9966], ["Si", 0.6632, 0.8334, 0.001], ["Si", 0.4933, 0.005, 0.9987], ["Si", 0.6656, 0.3385, 0.0002], ["Si", 0.829, 0.6671, 0.0016], ["Si", 0.8263, 0.1659, 0.9994], ["C", 0.1666, 0.6673, 0.0129], ["C", 0.3262, 0.9961, 0.0137], ["C", 0.1629, 0.1663, 0.0131], ["C", 0.3302, 0.5002, 0.0117], ["C", 0.4984, 0.8384, 0.0123], ["C", 0.4946, 0.3315, 0.0127], ["C", 0.6561, 0.6599, 0.0125], ["C", 0.8296, 0.0009, 0.0141], ["C", 0.6616, 0.1683, 0.0129], ["C", 0.832, 0.5025, 0.0142], ["C", 0.9964, 0.8326, 0.0145], ["C", 0.9952, 0.3331, 0.0126], ["Si", 0.167, 0.6669, 0.0535], ["Si", 0.3321, 0.9991, 0.0539], ["Si", 0.166, 0.1665, 0.0539], ["Si", 0.3335, 0.5004, 0.0532], ["Si", 0.4997, 0.8347, 0.0534], ["Si", 0.4993, 0.3337, 0.0535], ["Si", 0.6637, 0.6642, 0.0536], ["Si", 0.8327, 0.0005, 0.0541], ["Si", 0.6656, 0.1667, 0.0536], ["Si", 0.8334, 0.5005, 0.0542], ["Si", 0.9998, 0.8332, 0.0544], ["Si", 0.999, 0.3332, 0.0535], ["C", 0.1667, 0.5, 0.0672], ["C", 0.3333, 0.8333, 0.0672], ["C", 0.1667, 1.0, 0.0672], ["C", 0.3333, 0.3333, 0.0672], ["C", 0.5, 0.6667, 0.0672], ["C", 0.5, 0.1667, 0.0672], ["C", 0.6667, 0.5, 0.0672], ["C", 0.8333, 0.8333, 0.0672], ["C", 0.6667, 1.0, 0.0672], ["C", 0.8333, 0.3333, 0.0672], ["C", 0.0, 0.6667, 0.0672], ["C", 0.0, 0.1667, 0.0672], ["Si", 0.1667, 0.5, 0.1078], ["Si", 0.3333, 0.8333, 0.1078], ["Si", 0.1667, 1.0, 0.1078], ["Si", 0.3333, 0.3333, 0.1078], ["Si", 0.5, 0.6667, 0.1078], ["Si", 0.5, 0.1667, 0.1078], ["Si", 0.6667, 0.5, 0.1078], ["Si", 0.8333, 0.8333, 0.1078], ["Si", 0.6667, 1.0, 0.1078], ["Si", 0.8333, 0.3333, 0.1078], ["Si", 0.0, 0.6667, 0.1078], ["Si", 0.0, 0.1667, 0.1078], ["C", 0.1667, 0.6667, 0.1213], ["C", 0.3333, 0.0, 0.1213], ["C", 0.1667, 0.1667, 0.1213], ["C", 0.3333, 0.5, 0.1213], ["C", 0.5, 0.8333, 0.1213], ["C", 0.5, 0.3333, 0.1213], ["C", 0.6667, 0.6667, 0.1213], ["C", 0.8333, 0.0, 0.1213], ["C", 0.6667, 0.1667, 0.1213], ["C", 0.8333, 0.5, 0.1213], ["C", 0.0, 0.8333, 0.1213], ["C", 0.0, 0.3333, 0.1213], ["Si", 0.1667, 0.6667, 0.1617], ["Si", 0.3333, 0.0, 0.1617], ["Si", 0.1667, 0.1667, 0.1617], ["Si", 0.3333, 0.5, 0.1617], ["Si", 0.5, 0.8333, 0.1617], ["Si", 0.5, 0.3333, 0.1617], ["Si", 0.6667, 0.6667, 0.1617], ["Si", 0.8333, 0.0, 0.1617], ["Si", 0.6667, 0.1667, 0.1617], ["Si", 0.8333, 0.5, 0.1617], ["Si", 0.0, 0.8333, 0.1617], ["Si", 0.0, 0.3333, 0.1617], ["C", 1.0, 0.5, 0.175], ["C", 0.1667, 0.8333, 0.175], ["C", 0.0, 0.0, 0.175], ["C", 0.1667, 0.3333, 0.175], ["C", 0.3333, 0.6667, 0.175], ["C", 0.3333, 0.1667, 0.175], ["C", 0.5, 0.5, 0.175], ["C", 0.6667, 0.8333, 0.175], ["C", 0.5, 1.0, 0.175], ["C", 0.6667, 0.3333, 0.175], ["C", 0.8333, 0.6667, 0.175], ["C", 0.8333, 0.1667, 0.175], ["Si", 1.0, 0.5, 0.2156], ["Si", 0.1667, 0.8333, 0.2156], ["Si", 0.0, 0.0, 0.2156], ["Si", 0.1667, 0.3333, 0.2156], ["Si", 0.3333, 0.6667, 0.2156], ["Si", 0.3333, 0.1667, 0.2156], ["Si", 0.5, 0.5, 0.2156], ["Si", 0.6667, 0.8333, 0.2156], ["Si", 0.5, 1.0, 0.2156], ["Si", 0.6667, 0.3333, 0.2156], ["Si", 0.8333, 0.6667, 0.2156], ["Si", 0.8333, 0.1667, 0.2156], ["C", 0.1667, 0.6667, 0.2291], ["C", 0.3333, 0.0, 0.2291], ["C", 0.1667, 0.1667, 0.2291], ["C", 0.3333, 0.5, 0.2291], ["C", 0.5, 0.8333, 0.2291], ["C", 0.5, 0.3333, 0.2291], ["C", 0.6667, 0.6667, 0.2291], ["C", 0.8333, 0.0, 0.2291], ["C", 0.6667, 0.1667, 0.2291], ["C", 0.8333, 0.5, 0.2291], ["C", 0.0, 0.8333, 0.2291], ["C", 0.0, 0.3333, 0.2291], ["H", 0.1667, 0.6667, 0.252], ["H", 0.3333, 0.0, 0.252], ["H", 0.1667, 0.1667, 0.252], ["H", 0.3333, 0.5, 0.252], ["H", 0.5, 0.8333, 0.252], ["H", 0.5, 0.3333, 0.252], ["H", 0.6667, 0.6667, 0.252], ["H", 0.8333, 0.0, 0.252], ["H", 0.6667, 0.1667, 0.252], ["H", 0.8333, 0.5, 0.252], ["H", 0.0, 0.8333, 0.252], ["H", 0.0, 0.3333, 0.252], ["Si", 0.2874, 0.3808, 0.9406], ["Ga", 0.2007, 0.1608, 0.8848], ["O", 0.3977, 0.5314, 0.707], ["O", 0.6156, 0.3585, 0.7181], ["O", 0.9746, 0.976, 0.9665], ["O", 0.2589, 0.3942, 0.8594], ["O", 0.7761, 0.119, 0.8206], ["O", 0.4977, 0.4444, 0.8871], ["O", 0.356, 0.6875, 0.9641], ["O", 0.7415, 0.0363, 0.7538], ["Si", 0.4392, 0.4679, 0.8573], ["Si", 0.4049, 0.0938, 0.943], ["O", 0.2787, 0.131, 0.8538], ["Si", 0.807, 0.1713, 0.93], ["O", 0.9659, 0.0641, 0.7211], ["O", 0.8895, 0.5082, 0.7333], ["Si", 0.3407, 0.6762, 0.9293], ["O", 0.2999, 0.5125, 0.9216], ["O", 0.7012, 0.357, 0.6208], ["O", 0.6471, 0.0586, 0.9176], ["O", 0.0821, 0.7997, 0.713], ["Ga", 0.9591, 0.6131, 0.7024], ["O", 0.0223, 0.0072, 0.8841], ["O", 0.7861, 0.8883, 0.8334], ["O", 0.8757, 0.8207, 0.7362], ["O", 0.3441, 0.3017, 0.7423], ["O", 0.2611, 0.4891, 0.7554], ["Si", 0.3992, 0.0004, 0.7898], ["O", 0.9809, 0.3094, 0.7663], ["O", 0.6836, 0.8327, 0.9661], ["O", 0.3038, 0.4069, 0.6546], ["Si", 0.3626, 0.5553, 0.6743], ["O", 0.057, 0.6765, 0.6644], ["O", 0.793, 0.9232, 0.6614], ["O", 0.4619, 0.3779, 0.8312], ["O", 0.2081, 0.6993, 0.9208], ["O", 0.8422, 0.6703, 0.6211], ["Ga", 0.5879, 0.0206, 0.8296], ["O", 0.003, 0.028, 0.6223], ["O", 0.0271, 0.17, 0.8376], ["O", 0.1843, 0.8041, 0.6222], ["Si", 0.1166, 0.3451, 0.8383], ["O", 0.5112, 0.2196, 0.9218], ["O", 0.0091, 0.7564, 0.912], ["O", 0.1549, 0.0275, 0.744], ["O", 0.3437, 0.9833, 0.6683], ["Si", 0.5876, 0.9333, 0.8933], ["O", 0.9401, 0.0241, 0.79], ["O", 0.7165, 0.2619, 0.758], ["Si", 0.1041, 0.7151, 0.7975], ["O", 0.512, 0.3582, 0.6673], ["O", 0.6348, 0.8234, 0.6188], ["O", 0.6154, 0.1873, 0.6729], ["Si", 0.1293, 0.4502, 0.777], ["O", 0.7958, 0.4772, 0.6765], ["O", 0.8132, 0.1634, 0.9649], ["O", 0.7159, 0.6343, 0.8167], ["O", 0.8543, 0.3297, 0.919], ["Si", 0.3643, 0.2049, 0.8248], ["Si", 0.9081, 0.0685, 0.6447], ["Ga", 0.8511, 0.9527, 0.7564], ["O", 0.7959, 0.7082, 0.8714], ["O", 0.5345, 0.6416, 0.8503], ["Ga", 0.836, 0.4483, 0.9433], ["O", 0.8233, 0.8361, 0.9211], ["O", 0.5144, 0.4933, 0.6194], ["O", 0.1637, 0.3296, 0.9648], ["Si", 0.8681, 0.6456, 0.8932], ["O", 0.2294, 0.8788, 0.7924], ["O", 0.9507, 0.6995, 0.7882], ["Si", 0.9907, 0.2026, 0.7029], ["O", 0.8314, 0.4648, 0.8199], ["O", 0.6729, 0.3626, 0.9659], ["O", 0.0678, 0.9813, 0.6848], ["O", 0.8286, 0.688, 0.9665], ["O", 0.5281, 0.6671, 0.6641], ["O", 0.8379, 0.1406, 0.6224], ["O", 0.9874, 0.1921, 0.6681], ["Si", 0.6235, 0.8295, 0.6533], ["Si", 0.6308, 0.3371, 0.6846], ["O", 0.3279, 0.1525, 0.9657], ["O", 0.4779, 0.7844, 0.9102], ["Si", 0.8272, 0.2078, 0.7493], ["Ga", 0.1579, 0.8824, 0.6764], ["Si", 0.727, 0.4066, 0.7453], ["O", 0.7324, 0.932, 0.8826], ["O", 0.2748, 0.1829, 0.7947], ["Si", 0.4163, 0.3622, 0.6416], ["O", 0.755, 0.5331, 0.9181], ["O", 0.2641, 0.2556, 0.9186], ["Si", 0.0285, 0.9364, 0.7197], ["O", 0.8711, 0.241, 0.7148], ["O", 0.4572, 0.1211, 0.8172], ["Si", 0.2915, 0.1525, 0.7606], ["O", 0.996, 0.5186, 0.9654], ["O", 0.2459, 0.6118, 0.6689], ["O", 0.0131, 0.4038, 0.8499], ["O", 0.1228, 0.5975, 0.779], ["Si", 0.5026, 0.0345, 0.6576], ["O", 0.3404, 0.213, 0.6221], ["O", 0.5482, 0.9163, 0.6654], ["O", 0.9107, 0.5475, 0.8743], ["Si", 0.7099, 0.724, 0.8438], ["Si", 0.8287, 0.8331, 0.9548], ["Si", 0.8814, 0.0502, 0.8197], ["Si", 0.1748, 0.6555, 0.6409], ["Si", 0.8794, 0.9775, 0.9003], ["O", 0.0941, 0.6699, 0.8312], ["Si", 0.156, 0.8107, 0.9302], ["O", 0.4967, 0.9293, 0.7964], ["O", 0.5091, 0.0366, 0.6222], ["O", 0.1776, 0.4151, 0.8074], ["Si", 0.7958, 0.5677, 0.799], ["O", 0.6937, 0.484, 0.7716], ["O", 0.1504, 0.3309, 0.7094], ["Ga", 0.846, 0.5218, 0.6389], ["O", 0.5187, 0.9617, 0.8652], ["O", 0.2798, 0.9746, 0.9217], ["O", 0.4755, 0.0186, 0.9638], ["O", 0.4104, 0.0968, 0.7617], ["Ga", 0.555, 0.4029, 0.9198], ["O", 0.3029, 0.652, 0.6194], ["O", 0.9193, 0.1228, 0.9181], ["O", 0.1447, 0.8222, 0.9648], ["Si", 0.2911, 0.409, 0.7296], ["O", 0.0182, 0.5194, 0.6221], ["O", 0.4534, 0.4533, 0.9586], ["Si", 0.9612, 0.5194, 0.8439]]}, "structure_after_r2scan": {"lattice_angstrom": [[9.228, 5.328, 0.0], [-9.228, 5.328, 0.0], [0.0, 0.0, 46.723]], "sites_fractional": [["Si", 0.0054, 0.5029, 0.5854], ["Si", 0.1716, 0.829, 0.5884], ["Si", 0.9991, 0.0001, 0.5875], ["Si", 0.1699, 0.3344, 0.5797], ["Si", 0.3318, 0.6672, 0.5855], ["Si", 0.3393, 0.1743, 0.5878], ["Si", 0.5087, 0.4992, 0.5856], ["Si", 0.661, 0.8296, 0.5855], ["Si", 0.5024, 0.0062, 0.5882], ["Si", 0.6765, 0.3371, 0.5871], ["Si", 0.8374, 0.6689, 0.5872], ["Si", 0.8318, 0.1575, 0.588], ["C", 0.1678, 0.666, 0.5715], ["C", 0.3335, 0.0028, 0.5751], ["C", 0.1684, 0.1664, 0.5735], ["C", 0.3386, 0.5012, 0.5732], ["C", 0.4974, 0.8359, 0.5731], ["C", 0.5059, 0.3326, 0.5726], ["C", 0.6698, 0.6675, 0.5728], ["C", 0.8325, 0.9957, 0.5729], ["C", 0.6713, 0.1672, 0.5739], ["C", 0.8395, 0.5031, 0.5726], ["C", 0.0059, 0.8365, 0.5749], ["C", 0.9997, 0.3308, 0.5743], ["Si", 0.1664, 0.6674, 0.5321], ["Si", 0.3334, 0.0005, 0.5337], ["Si", 0.1669, 0.1658, 0.5322], ["Si", 0.3347, 0.5005, 0.5319], ["Si", 0.4991, 0.8346, 0.5328], ["Si", 0.5017, 0.3326, 0.5327], ["Si", 0.6678, 0.6666, 0.5327], ["Si", 0.8324, 0.9985, 0.5328], ["Si", 0.6672, 0.1661, 0.5333], ["Si", 0.8345, 0.501, 0.5327], ["Si", 0.001, 0.8337, 0.5336], ["Si", 0.9989, 0.3325, 0.5322], ["C", 0.1667, 0.5, 0.5193], ["C", 0.3333, 0.8333, 0.5193], ["C", 0.1667, 1.0, 0.5193], ["C", 0.3333, 0.3333, 0.5193], ["C", 0.5, 0.6667, 0.5193], ["C", 0.5, 0.1667, 0.5193], ["C", 0.6667, 0.5, 0.5193], ["C", 0.8333, 0.8333, 0.5193], ["C", 0.6667, 1.0, 0.5193], ["C", 0.8333, 0.3333, 0.5193], ["C", 0.0, 0.6667, 0.5193], ["C", 0.0, 0.1667, 0.5193], ["Si", 0.1667, 0.5, 0.4787], ["Si", 0.3333, 0.8333, 0.4787], ["Si", 0.1667, 1.0, 0.4787], ["Si", 0.3333, 0.3333, 0.4787], ["Si", 0.5, 0.6667, 0.4787], ["Si", 0.5, 0.1667, 0.4787], ["Si", 0.6667, 0.5, 0.4787], ["Si", 0.8333, 0.8333, 0.4787], ["Si", 0.6667, 1.0, 0.4787], ["Si", 0.8333, 0.3333, 0.4787], ["Si", 0.0, 0.6667, 0.4787], ["Si", 0.0, 0.1667, 0.4787], ["C", 0.1667, 0.6667, 0.4653], ["C", 0.3333, 0.0, 0.4653], ["C", 0.1667, 0.1667, 0.4653], ["C", 0.3333, 0.5, 0.4653], ["C", 0.5, 0.8333, 0.4653], ["C", 0.5, 0.3333, 0.4653], ["C", 0.6667, 0.6667, 0.4653], ["C", 0.8333, 0.0, 0.4653], ["C", 0.6667, 0.1667, 0.4653], ["C", 0.8333, 0.5, 0.4653], ["C", 0.0, 0.8333, 0.4653], ["C", 0.0, 0.3333, 0.4653], ["Si", 0.1667, 0.6667, 0.4248], ["Si", 0.3333, 0.0, 0.4248], ["Si", 0.1667, 0.1667, 0.4248], ["Si", 0.3333, 0.5, 0.4248], ["Si", 0.5, 0.8333, 0.4248], ["Si", 0.5, 0.3333, 0.4248], ["Si", 0.6667, 0.6667, 0.4248], ["Si", 0.8333, 0.0, 0.4248], ["Si", 0.6667, 0.1667, 0.4248], ["Si", 0.8333, 0.5, 0.4248], ["Si", 0.0, 0.8333, 0.4248], ["Si", 0.0, 0.3333, 0.4248], ["C", 1.0, 0.5, 0.4115], ["C", 0.1667, 0.8333, 0.4115], ["C", 0.0, 0.0, 0.4115], ["C", 0.1667, 0.3333, 0.4115], ["C", 0.3333, 0.6667, 0.4115], ["C", 0.3333, 0.1667, 0.4115], ["C", 0.5, 0.5, 0.4115], ["C", 0.6667, 0.8333, 0.4115], ["C", 0.5, 1.0, 0.4115], ["C", 0.6667, 0.3333, 0.4115], ["C", 0.8333, 0.6667, 0.4115], ["C", 0.8333, 0.1667, 0.4115], ["Si", 1.0, 0.5, 0.371], ["Si", 0.1667, 0.8333, 0.371], ["Si", 0.0, 0.0, 0.371], ["Si", 0.1667, 0.3333, 0.371], ["Si", 0.3333, 0.6667, 0.371], ["Si", 0.3333, 0.1667, 0.371], ["Si", 0.5, 0.5, 0.371], ["Si", 0.6667, 0.8333, 0.371], ["Si", 0.5, 1.0, 0.371], ["Si", 0.6667, 0.3333, 0.371], ["Si", 0.8333, 0.6667, 0.371], ["Si", 0.8333, 0.1667, 0.371], ["C", 0.1667, 0.6667, 0.3575], ["C", 0.3333, 0.0, 0.3575], ["C", 0.1667, 0.1667, 0.3575], ["C", 0.3333, 0.5, 0.3575], ["C", 0.5, 0.8333, 0.3575], ["C", 0.5, 0.3333, 0.3575], ["C", 0.6667, 0.6667, 0.3575], ["C", 0.8333, 0.0, 0.3575], ["C", 0.6667, 0.1667, 0.3575], ["C", 0.8333, 0.5, 0.3575], ["C", 0.0, 0.8333, 0.3575], ["C", 0.0, 0.3333, 0.3575], ["H", 0.1667, 0.6667, 0.3346], ["H", 0.3333, 0.0, 0.3346], ["H", 0.1667, 0.1667, 0.3346], ["H", 0.3333, 0.5, 0.3346], ["H", 0.5, 0.8333, 0.3346], ["H", 0.5, 0.3333, 0.3346], ["H", 0.6667, 0.6667, 0.3346], ["H", 0.8333, 0.0, 0.3346], ["H", 0.6667, 0.1667, 0.3346], ["H", 0.8333, 0.5, 0.3346], ["H", 0.0, 0.8333, 0.3346], ["H", 0.0, 0.3333, 0.3346], ["Si", 0.9976, 0.5028, 0.9995], ["Si", 0.1602, 0.8289, 0.9998], ["Si", 0.9969, 0.9982, 0.0016], ["Si", 0.1642, 0.3321, 0.9992], ["Si", 0.3357, 0.6704, 0.9989], ["Si", 0.3311, 0.1626, 0.0005], ["Si", 0.4911, 0.4923, 0.9983], ["Si", 0.6653, 0.8334, 0.001], ["Si", 0.4945, 0.0028, 0.9992], ["Si", 0.6656, 0.3369, 0.0007], ["Si", 0.8297, 0.6663, 0.0016], ["Si", 0.8282, 0.166, 0.9997], ["C", 0.1674, 0.6664, 0.0128], ["C", 0.3274, 0.9958, 0.0138], ["C", 0.1651, 0.1662, 0.0129], ["C", 0.3304, 0.5003, 0.0125], ["C", 0.4999, 0.8372, 0.0125], ["C", 0.4959, 0.3316, 0.0135], ["C", 0.6588, 0.6613, 0.0132], ["C", 0.8312, 0.0013, 0.0142], ["C", 0.6628, 0.167, 0.0132], ["C", 0.8324, 0.5019, 0.0143], ["C", 0.9977, 0.8319, 0.0145], ["C", 0.9979, 0.3332, 0.0121], ["Si", 0.167, 0.6665, 0.0534], ["Si", 0.3321, 0.9989, 0.0538], ["Si", 0.1664, 0.1665, 0.0537], ["Si", 0.3329, 0.5002, 0.0533], ["Si", 0.5001, 0.8345, 0.0534], ["Si", 0.4993, 0.3333, 0.0537], ["Si", 0.6643, 0.6646, 0.0537], ["Si", 0.8328, 0.0005, 0.0541], ["Si", 0.6657, 0.1663, 0.0535], ["Si", 0.8334, 0.5005, 0.0541], ["Si", 1.0, 0.8329, 0.0543], ["Si", 0.9998, 0.3334, 0.0532], ["C", 0.1667, 0.5, 0.0672], ["C", 0.3333, 0.8333, 0.0672], ["C", 0.1667, 1.0, 0.0672], ["C", 0.3333, 0.3333, 0.0672], ["C", 0.5, 0.6667, 0.0672], ["C", 0.5, 0.1667, 0.0672], ["C", 0.6667, 0.5, 0.0672], ["C", 0.8333, 0.8333, 0.0672], ["C", 0.6667, 1.0, 0.0672], ["C", 0.8333, 0.3333, 0.0672], ["C", 0.0, 0.6667, 0.0672], ["C", 0.0, 0.1667, 0.0672], ["Si", 0.1667, 0.5, 0.1078], ["Si", 0.3333, 0.8333, 0.1078], ["Si", 0.1667, 1.0, 0.1078], ["Si", 0.3333, 0.3333, 0.1078], ["Si", 0.5, 0.6667, 0.1078], ["Si", 0.5, 0.1667, 0.1078], ["Si", 0.6667, 0.5, 0.1078], ["Si", 0.8333, 0.8333, 0.1078], ["Si", 0.6667, 1.0, 0.1078], ["Si", 0.8333, 0.3333, 0.1078], ["Si", 0.0, 0.6667, 0.1078], ["Si", 0.0, 0.1667, 0.1078], ["C", 0.1667, 0.6667, 0.1213], ["C", 0.3333, 0.0, 0.1213], ["C", 0.1667, 0.1667, 0.1213], ["C", 0.3333, 0.5, 0.1213], ["C", 0.5, 0.8333, 0.1213], ["C", 0.5, 0.3333, 0.1213], ["C", 0.6667, 0.6667, 0.1213], ["C", 0.8333, 0.0, 0.1213], ["C", 0.6667, 0.1667, 0.1213], ["C", 0.8333, 0.5, 0.1213], ["C", 0.0, 0.8333, 0.1213], ["C", 0.0, 0.3333, 0.1213], ["Si", 0.1667, 0.6667, 0.1617], ["Si", 0.3333, 0.0, 0.1617], ["Si", 0.1667, 0.1667, 0.1617], ["Si", 0.3333, 0.5, 0.1617], ["Si", 0.5, 0.8333, 0.1617], ["Si", 0.5, 0.3333, 0.1617], ["Si", 0.6667, 0.6667, 0.1617], ["Si", 0.8333, 0.0, 0.1617], ["Si", 0.6667, 0.1667, 0.1617], ["Si", 0.8333, 0.5, 0.1617], ["Si", 0.0, 0.8333, 0.1617], ["Si", 0.0, 0.3333, 0.1617], ["C", 1.0, 0.5, 0.175], ["C", 0.1667, 0.8333, 0.175], ["C", 0.0, 0.0, 0.175], ["C", 0.1667, 0.3333, 0.175], ["C", 0.3333, 0.6667, 0.175], ["C", 0.3333, 0.1667, 0.175], ["C", 0.5, 0.5, 0.175], ["C", 0.6667, 0.8333, 0.175], ["C", 0.5, 1.0, 0.175], ["C", 0.6667, 0.3333, 0.175], ["C", 0.8333, 0.6667, 0.175], ["C", 0.8333, 0.1667, 0.175], ["Si", 1.0, 0.5, 0.2156], ["Si", 0.1667, 0.8333, 0.2156], ["Si", 0.0, 0.0, 0.2156], ["Si", 0.1667, 0.3333, 0.2156], ["Si", 0.3333, 0.6667, 0.2156], ["Si", 0.3333, 0.1667, 0.2156], ["Si", 0.5, 0.5, 0.2156], ["Si", 0.6667, 0.8333, 0.2156], ["Si", 0.5, 1.0, 0.2156], ["Si", 0.6667, 0.3333, 0.2156], ["Si", 0.8333, 0.6667, 0.2156], ["Si", 0.8333, 0.1667, 0.2156], ["C", 0.1667, 0.6667, 0.2291], ["C", 0.3333, 0.0, 0.2291], ["C", 0.1667, 0.1667, 0.2291], ["C", 0.3333, 0.5, 0.2291], ["C", 0.5, 0.8333, 0.2291], ["C", 0.5, 0.3333, 0.2291], ["C", 0.6667, 0.6667, 0.2291], ["C", 0.8333, 0.0, 0.2291], ["C", 0.6667, 0.1667, 0.2291], ["C", 0.8333, 0.5, 0.2291], ["C", 0.0, 0.8333, 0.2291], ["C", 0.0, 0.3333, 0.2291], ["H", 0.1667, 0.6667, 0.252], ["H", 0.3333, 0.0, 0.252], ["H", 0.1667, 0.1667, 0.252], ["H", 0.3333, 0.5, 0.252], ["H", 0.5, 0.8333, 0.252], ["H", 0.5, 0.3333, 0.252], ["H", 0.6667, 0.6667, 0.252], ["H", 0.8333, 0.0, 0.252], ["H", 0.6667, 0.1667, 0.252], ["H", 0.8333, 0.5, 0.252], ["H", 0.0, 0.8333, 0.252], ["H", 0.0, 0.3333, 0.252], ["Si", 0.3127, 0.3938, 0.9422], ["Ga", 0.2262, 0.1795, 0.8831], ["O", 0.3951, 0.5186, 0.7072], ["O", 0.6174, 0.3458, 0.7185], ["O", 0.9767, 0.9749, 0.9669], ["O", 0.2593, 0.3704, 0.8592], ["O", 0.7809, 0.1064, 0.8188], ["O", 0.5145, 0.4035, 0.8752], ["O", 0.3611, 0.6882, 0.9643], ["O", 0.742, 0.0186, 0.7541], ["Si", 0.4402, 0.4483, 0.8508], ["Si", 0.407, 0.0872, 0.9434], ["O", 0.286, 0.1265, 0.8516], ["Si", 0.8168, 0.1756, 0.9305], ["O", 0.9644, 0.047, 0.72], ["O", 0.8922, 0.4919, 0.7334], ["Si", 0.3537, 0.6811, 0.9294], ["O", 0.3173, 0.5184, 0.9219], ["O", 0.7028, 0.3544, 0.6212], ["O", 0.6601, 0.0562, 0.918], ["O", 0.0793, 0.7838, 0.7113], ["Ga", 0.9539, 0.5979, 0.7024], ["O", 0.0499, 0.0252, 0.8873], ["O", 0.7773, 0.8697, 0.8325], ["O", 0.8707, 0.801, 0.7343], ["O", 0.3455, 0.2781, 0.7394], ["O", 0.2669, 0.4603, 0.7572], ["Si", 0.4018, 0.9831, 0.7885], ["O", 0.9821, 0.2893, 0.7662], ["O", 0.6875, 0.8323, 0.9662], ["O", 0.303, 0.3997, 0.6549], ["Si", 0.3611, 0.547, 0.6748], ["O", 0.0516, 0.6602, 0.6635], ["O", 0.7899, 0.9193, 0.6616], ["O", 0.443, 0.364, 0.8221], ["O", 0.2201, 0.7028, 0.9207], ["O", 0.8434, 0.6662, 0.6216], ["Ga", 0.594, 0.0067, 0.8288], ["O", 0.0008, 0.0211, 0.6222], ["O", 0.0245, 0.1488, 0.8369], ["O", 0.1835, 0.7981, 0.6226], ["Si", 0.1106, 0.3232, 0.8388], ["O", 0.5229, 0.2024, 0.9216], ["O", 0.0049, 0.7397, 0.9132], ["O", 0.1517, 0.005, 0.7413], ["O", 0.3413, 0.979, 0.669], ["Si", 0.6051, 0.9353, 0.8932], ["O", 0.9378, 0.9988, 0.7893], ["O", 0.7179, 0.2455, 0.7581], ["Si", 0.1103, 0.6939, 0.7968], ["O", 0.5093, 0.3502, 0.668], ["O", 0.6323, 0.8166, 0.6192], ["O", 0.6141, 0.1793, 0.6728], ["Si", 0.1307, 0.4297, 0.7769], ["O", 0.7928, 0.4692, 0.6766], ["O", 0.8173, 0.1641, 0.9652], ["O", 0.724, 0.6119, 0.8187], ["O", 0.857, 0.332, 0.9195], ["Si", 0.3575, 0.1867, 0.8208], ["Si", 0.9069, 0.0623, 0.6444], ["Ga", 0.8505, 0.9337, 0.7553], ["O", 0.7966, 0.7037, 0.8722], ["O", 0.5326, 0.6244, 0.8485], ["Ga", 0.8283, 0.4447, 0.9438], ["O", 0.8368, 0.8448, 0.921], ["O", 0.5144, 0.4883, 0.6199], ["O", 0.176, 0.3285, 0.9639], ["Si", 0.8674, 0.6346, 0.893], ["O", 0.2336, 0.8583, 0.792], ["O", 0.956, 0.6799, 0.7889], ["Si", 0.9898, 0.1881, 0.7027], ["O", 0.8385, 0.4435, 0.8199], ["O", 0.6698, 0.3553, 0.9666], ["O", 0.0565, 0.9595, 0.6826], ["O", 0.8288, 0.6862, 0.9663], ["O", 0.5267, 0.6615, 0.665], ["O", 0.8376, 0.1368, 0.6226], ["O", 0.9903, 0.1846, 0.6679], ["Si", 0.6206, 0.8232, 0.6536], ["Si", 0.6291, 0.3282, 0.6847], ["O", 0.3365, 0.1549, 0.9656], ["O", 0.4931, 0.787, 0.9103], ["Si", 0.8271, 0.1897, 0.7494], ["Ga", 0.153, 0.8671, 0.6743], ["Si", 0.73, 0.3909, 0.7455], ["O", 0.7555, 0.9447, 0.8822], ["O", 0.2617, 0.1503, 0.7913], ["Si", 0.4164, 0.3559, 0.6419], ["O", 0.7439, 0.5189, 0.916], ["O", 0.3213, 0.2867, 0.9173], ["Si", 0.0226, 0.9167, 0.7176], ["O", 0.8689, 0.2236, 0.7149], ["O", 0.4564, 0.1085, 0.8147], ["Si", 0.2894, 0.1275, 0.7576], ["O", 0.9914, 0.5177, 0.9653], ["O", 0.2436, 0.6023, 0.669], ["O", 0.0132, 0.3837, 0.8528], ["O", 0.1281, 0.5794, 0.777], ["Si", 0.4988, 0.027, 0.6576], ["O", 0.3405, 0.2073, 0.6224], ["O", 0.5423, 0.9073, 0.6655], ["O", 0.9162, 0.5443, 0.873], ["Si", 0.7106, 0.7076, 0.8437], ["Si", 0.8322, 0.833, 0.9546], ["Si", 0.8797, 0.0305, 0.8185], ["Si", 0.1731, 0.6452, 0.6405], ["Si", 0.8997, 0.9904, 0.9012], ["O", 0.1046, 0.645, 0.8302], ["Si", 0.1571, 0.8051, 0.9305], ["O", 0.5011, 0.9149, 0.796], ["O", 0.5067, 0.0311, 0.6224], ["O", 0.171, 0.3998, 0.8085], ["Si", 0.8018, 0.5475, 0.7996], ["O", 0.6981, 0.4666, 0.7723], ["O", 0.1482, 0.3164, 0.7101], ["Ga", 0.8493, 0.518, 0.6391], ["O", 0.5327, 0.9589, 0.8649], ["O", 0.2767, 0.9716, 0.9223], ["O", 0.4749, 0.0108, 0.9642], ["O", 0.4085, 0.0723, 0.7595], ["Ga", 0.548, 0.3703, 0.9105], ["O", 0.3035, 0.6472, 0.6196], ["O", 0.9354, 0.134, 0.9192], ["O", 0.1455, 0.8182, 0.965], ["Si", 0.2925, 0.3895, 0.7293], ["O", 0.0185, 0.5108, 0.6217], ["O", 0.4612, 0.4659, 0.9625], ["Si", 0.9672, 0.5024, 0.8442]]}, "definitions": "The barrier for holes is the channel's valence edge less the insulator's, and that for electrons is the insulator's conduction edge less the channel's. By our own rule, the glass's valence edge passes over one filled level for every 20 anions, which in oxides usually puts it 0.2 to 0.7 eV under the highest, and with nitrogen can put it further. Its conduction edge passes over up to as many empty levels that are spread over fewer than ten atoms.", "run_times": ["r²SCAN and HSE06 on the channel's crystal (8 atoms): 8 s on 16 vCPUs (Intel Xeon).", "melt, quench and vibrations of the glass with PET-MAD, 6 runs (116 atoms): 928 to 2,333 s each on 4 vCPUs (AMD EPYC, Intel Xeon).", "r²SCAN relaxation of the glass in the DFT code, 6 runs (116 atoms): 116 to 770 s each on 16 vCPUs (AMD EPYC, Intel Xeon).", "levels of the glass in the DFT code, once with HSE06 and twice with dielectric-dependent PBE0, 6 runs (116 atoms): 387 to 1,150 s each on 16 vCPUs (AMD EPYC, Intel Xeon).", "melt and quench of the insulator on the channel with PET-MAD, 10 runs (296 atoms): 733 to 2,081 s each on 16 vCPUs (AMD EPYC, Intel Xeon).", "r²SCAN relaxation of the stack in the DFT code, 10 runs (392 atoms): 234 to 680 s each on 16 vCPUs (Intel Xeon)."]}